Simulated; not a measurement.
{"formula": "La7Pt2Ge2", "space_group": "Imm2", "property": "electric field gradients and quadrupole couplings", "method": {"name": "r²SCAN", "program": "dft", "known_error": "These runs use the DFT code's usual PAW data, as the ground state did."}, "notes": ["The gradients are for atoms at rest. Vzz is the tensor's principal value of largest size. A coupling is the size of eQVzz/h, for the isotope's tabulated quadrupole moment Q (Stone, IAEA, INDC(NDS)-0833, 2021). A site's number counts its element's sites in the structure's order.", "Spin–orbit coupling is left out, which can move the gradients at and beside Pt. In our tests it moved some heavy elements' by next to nothing, and Bi's in Bi₂Se₃ by over half.", "The gradients are those of the magnetic state, whose order, uneven filling of the orbitals or slight distortion can give a site a gradient or an asymmetry that the structure's symmetry forbids. Where it makes a site's atoms differ, the largest is given. An NQR line leaves out the hyperfine field of that order, which would split it.", "The remaining notes are on the crystal's structure and ground state.", "r²SCAN can give a metal moments that are too large, or that the real one lacks, and can choose the wrong order."], "caution": "Some of these results are doubtful; see the notes after them.", "values": {"sites": {"La1": {"Vzz_1e21_V_per_m2": -7.65, "asymmetry": 0.42, "isotope": "139La", "quadrupole_coupling_size_MHz": 38.1, "highest_NQR_line_MHz": 8.02}, "La2": {"Vzz_1e21_V_per_m2": -7.89, "asymmetry": 0.68, "isotope": "139La", "quadrupole_coupling_size_MHz": 39.3, "highest_NQR_line_MHz": 8.01}, "La3": {"Vzz_1e21_V_per_m2": 14.5, "asymmetry": 0.6, "isotope": "139La", "quadrupole_coupling_size_MHz": 72.2, "highest_NQR_line_MHz": 14.9}, "La4": {"Vzz_1e21_V_per_m2": 10.5, "asymmetry": 0.11, "isotope": "139La", "quadrupole_coupling_size_MHz": 52.1, "highest_NQR_line_MHz": 11.2}, "Pt1": {"Vzz_1e21_V_per_m2": -21.9, "asymmetry": 0.67, "Vzz_axis": "along c (towards a neighbouring La)"}, "Pt2": {"Vzz_1e21_V_per_m2": 28.1, "asymmetry": 0.22, "Vzz_axis": "along b"}, "Ge": {"Vzz_1e21_V_per_m2": 5.09, "asymmetry": 0.13, "isotope": "73Ge", "quadrupole_coupling_size_MHz": 24.1, "highest_NQR_line_MHz": 4.01}}}, "structure": {"cell": {"a": 4.406, "b": 14.789, "c": 10.03}, "sites": [["La", "2a", 0, 0, 0], ["La", "4d", 0, 0.1132, 0.4054], ["La", "4d", 0, 0.3193, 0.6327], ["La", "4d", 0, 0.371, 0.2352], ["Pt", "2a", 0, 0, 0.6682], ["Pt", "2b", 0, 0.5, 0.7393], ["Ge", "4d", 0, 0.2293, 0.9282]], "relaxed_in": "r²SCAN", "starting_structure": "a calculated one from the Alexandria database"}, "ground_state": {"method": "r²SCAN", "program": "dft", "energy_above_hull_meV_per_atom": 72, "magnetic_order": "ferromagnetic"}, "notes_on_the_results": {"notes": ["By Löwdin's projections in the DFT code, Pt1's d orbitals hold 8.96 electrons, and dxy + dx²−y² − (dxz + dyz)/2 − dz² is +0.01, with z along the axis of Vzz; Pt2's d orbitals hold 8.97 electrons, and dxy + dx²−y² − (dxz + dyz)/2 − dz² is +0.06, with z along the axis of Vzz. These counts move charge from anions to cations, so they compare only between sites with like neighbours, and to about 0.03 electron. A positive imbalance makes Vzz more positive, but uneven p orbitals, which aren't counted, often outweigh it.", "The gradient at Pt1 and Pt2 is what is left of large parts that cancel.", "At La1, La2, La3, La4 and Ge, a coarser mesh of k-points may change the gradient by up to a quarter, or by 0.04 × 10²¹ V/m² where it is small.", "We haven't compared a gradient at Pt1 and Pt2 with measurement, so the known error doesn't cover it."]}, "run_times": {"this_property": ["r²SCAN single point with electric field gradients (11 atoms, 675 k-points, spin-polarised): 3.7 min on 16 vCPUs (Intel Xeon).", "r²SCAN single point with electric field gradients on a coarser k-mesh as a check (11 atoms, 288 k-points, spin-polarised): 14 min on 4 vCPUs (Intel Xeon).", "r²SCAN single point (11 atoms, 384 k-points, spin-polarised): 1.7 min on 16 vCPUs (AMD EPYC).", "Together these used 2.4 vCPU-hours."]}}